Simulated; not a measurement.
{"formula": "LaCo2SnSb", "space_group": "P4/nmm", "property": "relaxed structure and formation energy", "method": {"name": "r²SCAN", "program": "dft", "known_error": "On magnetic metals in our tests, it missed measured formation enthalpies by 0.08 eV per atom and volumes by 2% on average. Its competing phases and elements may have used any of our builds. Put on one zero, their energies agreed within 0.13 meV per atom in nine of ten, but about one magnetic run in fifty ended in another state."}, "notes": ["A learned potential took the relaxation's first steps, and DFT finished it. No distortion of lower symmetry was looked for, except any that an order of spins or orbitals brings, so the crystal may be unstable against one.", "The values with spin–orbit coupling rest on a further run, with no atom moved and the spins started along c. All the others leave it out.", "The hull is built from a list of measured and predicted phases of these elements, in the same method. Most of those were relaxed by a learned potential and then loosely by DFT, which in a few left the potential's cell as it was.", "In our tests the cohesive energies of 22 transition metals missed by 0.4 eV per atom on average, and a compound carries its elements' errors in proportion.", "The states at the Fermi level are averaged over about 0.1 eV.", "A label such as Co1 counts that element's sites, in the structure's order.", "Our list of phases has no other structure of this formula, so none was compared.", "r²SCAN puts the magnetic metals Cr, Fe and Co too low in energy beside many of their compounds, so one that has been made can seem unstable, most of all where that element is among its competing phases. In our tests, the formation energies of CoSb, Co₂P, Zr₂Co, HfCo₂, FeGe, FeSi and Cr₃Si lay about 0.1 to 0.2 eV per atom above measured ones, but those of Pt's alloys with Cr or Fe (CrPt₃, FePt, FePt₃ and Fe₃Pt) lay about as far below. r²SCAN puts grey tin, the reference for Sn, about 0.1 eV per atom too far below white tin, the metal (against the real difference in Mehl et al., arXiv:2010.07168). So a metal's formation energy can be about 0.1 eV too high for each Sn atom, as our fit to measured intermetallics also finds, with a wide scatter. That changes its energy above the hull only where elemental Sn is a competing phase.", "r²SCAN can give a metal moments that are too large, or that the real one lacks, and can choose the wrong order."], "caution": "Some of these results are doubtful; see the notes after them.", "values": {"formation_energy_eV_per_atom": -0.417, "energy_above_hull_meV_per_atom": 197, "cohesive_energy_eV_per_atom": 4.26, "band_gap_eV": 0.0, "states_at_fermi_level_per_eV_per_atom": 0.74, "unenhanced_sommerfeld_coefficient_mJ_per_K2_per_mol_of_atoms": 1.75, "density_g_per_cm3": 8.26, "volume_Å3_per_atom": 19.99, "magnetic_order": "antiferromagnetic", "kind_of_order_is_decided_in_this_method": false, "net_moment_μB_per_formula_unit": 0.0, "formation_energy_with_spin_orbit_eV_per_atom": -0.417, "band_gap_with_spin_orbit_eV": 0.0, "states_at_fermi_level_with_spin_orbit_per_eV_per_atom": 0.75, "dimensions_of_bonding": 3, "is_polar": false, "nearest_neighbours_Å": {"Co–Sb": 2.49, "Co–Sn": 2.57, "La–Co": 3.3}, "neighbours": {"La": "8 Co (4 at 3.30 and 4 at 3.40 Å), 4 Sb at 3.34 Å and 4 Sn at 3.45 Å [1 more Sb at 3.75 Å]", "Co1": "4 Sb at 2.57 Å, 4 Co at 3.13 Å and 4 La at 3.30 Å", "Co2": "1 Sb at 2.49 Å, 4 Sn at 2.57 Å and 4 La at 3.40 Å", "Sn": "4 Co at 2.57 Å, 4 Sn at 3.13 Å and 4 La at 3.45 Å [distorted cuboctahedron]", "Sb": "5 Co (1 at 2.49 and 4 at 2.57 Å) and 4 La at 3.34 Å [1 more La at 3.75 Å]"}, "lowest_mixture_of_other_formulas": [{"formula": "LaSb", "space_group": "Fm-3m", "share_of_atoms": 0.4, "formation_energy_eV_per_atom": -1.534, "structure_is_from": "the Materials Project"}, {"formula": "Co", "share_of_atoms": 0.4}, {"formula": "Sn", "share_of_atoms": 0.2}], "energy_above_that_mixture_meV_per_atom": 197}, "structure": {"origin_choice": 2, "cell": {"a": 4.43, "c": 10.188}, "sites": [["La", "2c", 0.25, 0.25, 0.2406], ["Co", "2a", 0.75, 0.25, 0], ["Co", "2c", 0.25, 0.25, 0.6285], ["Sn", "2b", 0.75, 0.25, 0.5], ["Sb", "2c", 0.25, 0.25, 0.8728]], "relaxed_in": "r²SCAN", "before_relaxation": {"source": "a calculated one from the Open Quantum Materials Database", "space_group": "P4/nmm", "origin_choice": 2, "cell": {"a": 4.421, "c": 10.222}, "sites": [["La", "2c", 0.25, 0.25, 0.2399], ["Co", "2a", 0.75, 0.25, 0], ["Co", "2c", 0.25, 0.25, 0.6304], ["Sn", "2b", 0.75, 0.25, 0.5], ["Sb", "2c", 0.25, 0.25, 0.873]]}}, "notes_on_the_results": {"notes": ["The formation energy is relative to double hcp La, ferromagnetic fcc Co (lower in r²SCAN than its usual form), grey Sn and rhombohedral Sb.", "The magnetic order is undecided, since the lowest states are too close to rank with confidence."]}, "run_times": {"relaxation_and_ground_state": ["The learned potential PET-OMat, first guess at the structure, which DFT may not use (10 atoms): 11 s on 4 vCPUs (Intel Xeon).", "r²SCAN single point (10 atoms, 75 k-points, spin-polarised): 2.4 min on 4 vCPUs (Intel Xeon).", "r²SCAN relaxation, 3 runs (spin-polarised): from 13 s (10 atoms, 196 k-points, 5 steps) to 46 s (20 atoms, 100 k-points, 5 steps) on 16 vCPUs (AMD EPYC), summing to 1.7 min.", "r²SCAN single point, 6 runs (10 atoms, light settings): from 9 s (192 k-points) to 33 s (256 k-points, spin-polarised) on 4 vCPUs, summing to 1.8 min.", "r²SCAN single point, 12 runs (spin-polarised): from 11 s (20 atoms, 98 k-points, light settings) to 60 s (40 atoms, 48 k-points, light settings) on 16 vCPUs (AMD EPYC), summing to 5.5 min.", "r²SCAN single point with band energies (20 atoms, 256 k-points, bands at 70 k-points, spin-polarised): 53 s on 16 vCPUs (AMD EPYC).", "r²SCAN single point with density of states (20 atoms, 50 k-points, 400-point k-mesh for the density of states, spin-polarised): 21 s on 16 vCPUs (AMD EPYC).", "r²SCAN+SOC single point with density of states (20 atoms, 50 k-points, 400-point k-mesh for the density of states): 84 s on 16 vCPUs (AMD EPYC).", "Together these used 2.9 vCPU-hours."]}}